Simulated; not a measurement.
{"material": "amorphous SiO₂/largely crystalline HfO₂ with an oxide layer of 75% Sn and 25% Ag", "family": "dipole layers between amorphous silica and largely crystalline hafnia", "design": {"dopant": "Sn", "codopant": "Ag", "share": 25}, "added_cations_1e14_per_cm2": {"Ag": 1.81, "Sn": 5.44}, "method": "Learned potentials made this structure. NEP89 quenched the two films, and PET-MAD relaxed them, and then, with every mass set to 25 u, melted the middle of the stack at 5000 K, held it at 3200 K for 4.5 ps, cooled it to 1400 K in 9 ps and then to 100 K, and relaxed it. r²SCAN at 500 eV (PAW, Γ point, dipole correction) then relaxed it for up to 12 steps, towards 0.12 eV/Å. Atoms tagged 0 stayed where the potentials put them, and those tagged 2 moved as one body. The undoped stacks' and crystalline oxides' values were calculated beforehand in the DFT code, with the same PAW files. A threshold shift is the vacuum step of a blank, which is the same stack with a layer of HfO₂, less this stack's.", "check_against_measurements": "This method missed its check: for six elements, differences between mean shifts were 0.32 V off, where 0.25 was allowed and predicting no change gives 0.44. That supports a large change's direction, and not its size. The other quantities are unchecked. No measured shift was compared for Ag. No measured shift was compared for Sn.", "limits": "There is no silicon channel, gate metal or fixed charge, and the layer was put at the interface by hand. The potentials have no explicit long-range electrostatics. PET-MAD's energies favour large dipoles more than r²SCAN's do, so it probably exaggerates differences between layers. The slab's free faces can set its gap. The melt's height is fixed by an assumed volume for each oxide, which the added thickness mostly repeats.", "note": "This is one small glass. Its step scatters from glass to glass by 0.6 to 1.2 V, depending on the layer, so only the mean of many is a prediction. A state's shares are as the DFT code divides it among the atoms, and another division would give other shares.", "zero_of_the_shifts": "The blank only adds HfO₂ to HfO₂, which should shift nothing, yet its vacuum step lies 0.26 ± 0.05 V from that of the stack with no layer, for an unknown cause. So the zero of these shifts is unsure by about that much, and those from the blank were mostly more negative than the measured ones. This layer's mean shift is negative from the blank and positive from the stack with no layer, so the calculation doesn't show which way it moves a threshold.", "threshold_shift_of_all_cells_V": {"mean": -0.268, "standard_error": 0.071, "cells": 116, "mean_from_the_stack_with_no_layer": 0.018}, "left_out_of_the_mean_because": "the gap was under 0.2 eV", "r2SCAN": {"vacuum_step_hafnia_less_silica_eV": -1.236, "slab_gap_eV": 0.035, "highest_filled_state_shares": {"O": 0.55, "Si": 0.03, "Hf": 0.0, "Sn": 0.39, "Ag": 0.03}, "lowest_empty_state_shares": {"O": 0.65, "Si": 0.02, "Hf": 0.01, "Sn": 0.03, "Ag": 0.29}, "threshold_shift_V": -0.182, "largest_force_left_eV_per_angstrom": 0.063, "dopants": {"Ag": {"effective_coordination_number": 3.14, "oxygen_bond_angstrom": 2.3, "share_of_its_oxygens_on_Si": 0.89, "share_of_its_oxygens_on_Hf": 0.22}, "Sn": {"effective_coordination_number": 4.75, "oxygen_bond_angstrom": 2.044, "share_of_its_oxygens_on_Si": 0.5, "share_of_its_oxygens_on_Hf": 0.5}}, "Si_O_Si_bridges": 39, "oxygens_on_one_Si": 19, "O_O_bonds": 0}, "structure_from_the_learned_potentials": {"cell_angstrom": [10.5, 10.5, 29.0], "elements": "O O O O O O Si O O O O O Si Si O O Si O O Si O O Si Si O O O Si O Si Si O O O O O Si O O O Si O O Si Si Si O Si Si Si Si Si O O Si Si O O O O O Si O O Si O O O O O O O Hf O Hf Hf O Hf Hf Hf O Hf O O O O O O O Hf Hf O Hf Hf O O O O Hf O O O Hf O O O O Hf O O O O O Hf O O O Hf Hf Hf O Hf O O O Hf Hf O O O O O O O O O O Hf Hf O O O Hf O Sn O O O O Ag O Sn O O O O Sn O Sn Sn O O O Sn Ag", "tags": "110111010000111101000011111101010110011010100010111110011111100110000001211121212222122121212111212211212112111221112111122221221122122221211122111111111111111111111", "positions_angstrom": [[10.327, 5.584, 11.485], [3.84, 6.784, 13.577], [5.738, 10.232, 6.236], [5.176, 0.53, 12.293], [2.751, 7.613, 11.325], [3.454, 3.212, 11.482], [6.43, 6.566, 7.464], [4.316, 5.53, 10.89], [1.25, 0.537, 7.349], [0.655, 1.933, 5.229], [3.642, 8.702, 6.674], [6.142, 5.999, 8.986], [10.1, 6.974, 10.658], [7.429, 5.874, 10.142], [10.029, 1.32, 9.008], [5.022, 1.116, 16.551], [0.728, 7.141, 7.865], [1.94, 2.057, 9.622], [9.621, 7.134, 5.318], [8.644, 1.46, 8.203], [10.139, 5.967, 7.623], [3.02, 0.403, 5.556], [4.585, 3.947, 10.607], [10.134, 4.123, 12.275], [7.092, 5.993, 11.706], [8.806, 3.328, 11.81], [0.393, 3.587, 17.854], [2.884, 7.884, 12.936], [0.461, 9.756, 5.123], [6.66, 1.035, 12.792], [0.999, 1.764, 8.386], [9.535, 9.839, 16.265], [2.16, 6.698, 7.213], [0.732, 7.228, 9.487], [8.041, 4.44, 9.813], [4.944, 6.432, 6.75], [1.363, 0.512, 5.733], [7.559, 2.245, 9.122], [3.441, 9.36, 13.228], [7.773, 0.113, 7.977], [2.132, 2.329, 11.23], [8.379, 9.39, 5.807], [4.356, 3.556, 9.055], [7.14, 9.61, 6.864], [4.124, 10.233, 6.613], [3.674, 7.267, 7.385], [3.53, 1.299, 14.173], [10.28, 2.947, 6.213], [4.091, 7.11, 10.553], [5.232, 4.605, 15.513], [0.031, 8.702, 13.162], [7.613, 3.021, 10.686], [6.309, 3.67, 16.359], [0.056, 8.493, 7.27], [9.87, 8.713, 5.817], [3.65, 0.409, 12.885], [9.391, 8.094, 14.155], [10.157, 8.297, 11.635], [5.326, 7.875, 11.287], [8.628, 6.993, 9.905], [10.1, 4.39, 13.873], [9.252, 5.818, 6.266], [8.962, 2.128, 6.751], [6.528, 2.107, 13.981], [8.652, 5.409, 18.114], [9.746, 4.379, 5.622], [3.961, 7.389, 8.98], [6.796, 8.162, 7.527], [7.65, 5.815, 6.672], [4.055, 0.388, 8.107], [0.745, 3.134, 7.529], [0.21, 10.277, 13.537], [5.178, 6.645, 22.346], [8.619, 6.917, 20.394], [5.458, 0.111, 18.302], [6.901, 1.912, 15.888], [5.177, 2.761, 23.82], [7.037, 8.045, 19.629], [3.427, 4.057, 23.45], [1.807, 0.356, 18.46], [1.678, 2.762, 23.822], [6.929, 9.308, 23.447], [10.428, 0.279, 22.061], [6.927, 2.808, 21.865], [5.378, 8.524, 18.428], [5.18, 8.014, 23.818], [5.177, 10.454, 23.872], [1.37, 9.037, 19.21], [3.426, 2.807, 21.865], [1.646, 5.336, 18.249], [3.428, 9.308, 23.447], [8.98, 8.761, 18.753], [6.925, 4.058, 23.45], [10.477, 2.767, 19.626], [7.172, 1.701, 18.08], [5.497, 4.179, 19.548], [3.428, 0.28, 22.058], [8.565, 4.133, 19.182], [8.676, 6.644, 22.348], [10.431, 8.058, 21.861], [1.911, 0.23, 16.438], [8.716, 1.747, 20.283], [10.428, 9.305, 23.449], [3.632, 10.112, 19.095], [3.429, 5.53, 22.061], [6.567, 7.756, 14.376], [5.198, 1.631, 20.056], [1.677, 6.644, 22.345], [10.368, 1.042, 18.39], [1.63, 4.048, 19.946], [1.377, 7.857, 13.556], [8.678, 8.013, 23.819], [8.677, 10.454, 23.877], [6.991, 2.836, 19.729], [0.873, 3.116, 11.857], [3.474, 4.493, 18.27], [10.428, 2.805, 21.868], [8.617, 0.084, 18.012], [10.394, 7.734, 19.769], [3.473, 3.074, 19.676], [7.496, 10.324, 13.537], [5.179, 1.394, 22.347], [3.429, 8.057, 21.863], [1.677, 5.203, 23.873], [5.177, 5.204, 23.874], [7.8, 9.059, 14.957], [1.677, 1.394, 22.349], [8.679, 2.763, 23.822], [5.182, 5.976, 16.389], [3.168, 6.918, 18.125], [8.674, 5.204, 23.876], [6.926, 5.53, 22.06], [1.68, 1.543, 20.21], [6.931, 8.058, 21.862], [1.677, 8.012, 23.816], [6.93, 0.282, 22.059], [1.678, 10.453, 23.875], [3.38, 8.152, 19.599], [10.426, 4.058, 23.451], [2.499, 0.865, 11.823], [5.144, 6.885, 20.19], [10.117, 6.184, 18.478], [8.68, 1.395, 22.35], [10.425, 5.53, 22.062], [5.751, 6.58, 13.028], [8.81, 4.988, 16.571], [7.273, 6.338, 18.317], [6.052, 3.477, 11.068], [3.038, 1.987, 18.043], [0.089, 6.841, 15.412], [9.079, 2.019, 15.793], [5.213, 2.258, 7.834], [7.077, 10.162, 16.617], [1.215, 2.42, 15.326], [1.695, 6.761, 20.217], [1.215, 5.335, 16.29], [10.329, 3.853, 15.813], [7.404, 1.398, 11.407], [5.067, 5.817, 18.315], [3.214, 1.986, 15.946], [5.791, 4.892, 14.041], [3.829, 3.804, 15.563], [7.074, 10.062, 19.435], [0.206, 0.665, 15.326], [6.538, 9.649, 10.6]]}, "structure_after_r2SCAN": {"cell_angstrom": [10.5, 10.5, 29.0], "elements": "O O O O O O Si O O O O O Si Si O O Si O O Si O O Si Si O O O Si O Si Si O O O O O Si O O O Si O O Si Si Si O Si Si Si Si Si O O Si Si O O O O O Si O O Si O O O O O O O Hf O Hf Hf O Hf Hf Hf O Hf O O O O O O O Hf Hf O Hf Hf O O O O Hf O O O Hf O O O O Hf O O O O O Hf O O O Hf Hf Hf O Hf O O O Hf Hf O O O O O O O O O O Hf Hf O O O Hf O Sn O O O O Ag O Sn O O O O Sn O Sn Sn O O O Sn Ag", "tags": "110111010000111101000011111101010110011010100010111110011111100110000001211121212222122121212111212211212112111221112111122221221122122221211122111111111111111111111", "positions_angstrom": [[10.293, 5.538, 11.389], [3.755, 6.746, 13.588], [5.738, 10.232, 6.236], [5.062, 0.358, 12.077], [2.639, 7.508, 11.32], [3.439, 3.142, 11.477], [6.43, 6.566, 7.464], [4.264, 5.487, 10.874], [1.25, 0.537, 7.349], [0.655, 1.933, 5.229], [3.642, 8.702, 6.674], [6.142, 5.999, 8.986], [10.072, 6.93, 10.568], [7.41, 5.863, 10.116], [10.02, 1.346, 9.025], [4.902, 1.022, 16.338], [0.728, 7.141, 7.865], [1.985, 2.071, 9.57], [9.621, 7.134, 5.318], [8.644, 1.46, 8.203], [10.139, 5.967, 7.623], [3.02, 0.403, 5.556], [4.542, 3.909, 10.594], [10.103, 4.088, 12.156], [7.069, 6.036, 11.668], [8.771, 3.263, 11.756], [0.302, 3.497, 17.601], [2.77, 7.791, 12.925], [0.461, 9.756, 5.123], [6.524, 0.905, 12.614], [0.999, 1.764, 8.386], [9.409, 9.702, 16.105], [2.16, 6.698, 7.213], [0.747, 7.208, 9.474], [8.024, 4.411, 9.826], [4.944, 6.432, 6.75], [1.363, 0.512, 5.733], [7.509, 2.268, 9.056], [3.229, 9.304, 13.176], [7.773, 0.113, 7.977], [2.106, 2.293, 11.178], [8.379, 9.39, 5.807], [4.323, 3.538, 9.033], [7.14, 9.61, 6.864], [4.124, 10.233, 6.613], [3.674, 7.267, 7.385], [3.542, 1.265, 13.971], [10.28, 2.947, 6.213], [4.0, 7.063, 10.546], [5.09, 4.485, 15.278], [-0.074, 8.585, 13.078], [7.555, 2.968, 10.651], [6.192, 3.583, 16.13], [0.056, 8.493, 7.27], [9.87, 8.713, 5.817], [3.55, 0.307, 12.73], [9.271, 7.904, 14.023], [10.11, 8.24, 11.547], [5.205, 7.842, 11.315], [8.611, 6.954, 9.82], [10.051, 4.398, 13.757], [9.252, 5.818, 6.266], [8.962, 2.128, 6.751], [6.369, 1.984, 13.784], [8.544, 5.333, 17.847], [9.746, 4.379, 5.622], [3.961, 7.389, 8.98], [6.796, 8.162, 7.527], [7.65, 5.815, 6.672], [4.055, 0.388, 8.107], [0.745, 3.134, 7.529], [0.061, 10.15, 13.428], [5.065, 6.476, 22.061], [8.505, 6.73, 20.095], [5.335, -0.024, 18.069], [6.75, 1.802, 15.684], [5.064, 2.592, 23.534], [6.93, 7.914, 19.382], [3.315, 3.888, 23.164], [1.7, 0.191, 18.224], [1.565, 2.593, 23.536], [6.816, 9.14, 23.162], [10.315, 0.11, 21.776], [6.815, 2.639, 21.58], [5.254, 8.394, 18.194], [5.068, 7.845, 23.532], [5.065, 10.285, 23.586], [1.265, 8.884, 18.959], [3.313, 2.638, 21.579], [1.556, 5.237, 18.093], [3.315, 9.139, 23.162], [8.859, 8.67, 18.562], [6.813, 3.889, 23.164], [10.383, 2.612, 19.366], [7.044, 1.59, 17.836], [5.389, 4.044, 19.269], [3.315, 0.111, 21.772], [8.44, 4.016, 18.851], [8.563, 6.475, 22.062], [10.318, 7.889, 21.575], [1.82, 0.06, 16.196], [8.616, 1.57, 19.956], [10.315, 9.136, 23.163], [3.513, 9.976, 18.854], [3.316, 5.361, 21.775], [6.481, 7.617, 14.362], [5.087, 1.501, 19.767], [1.565, 6.475, 22.06], [10.289, 0.942, 18.078], [1.521, 3.911, 19.695], [1.242, 7.712, 13.56], [8.566, 7.844, 23.533], [8.565, 10.286, 23.591], [6.882, 2.724, 19.476], [0.844, 3.093, 11.772], [3.356, 4.368, 18.03], [10.316, 2.636, 21.582], [8.49, 0.005, 17.861], [10.271, 7.612, 19.513], [3.386, 2.927, 19.417], [7.348, 10.184, 13.358], [5.066, 1.226, 22.061], [3.316, 7.888, 21.577], [1.565, 5.034, 23.587], [5.065, 5.035, 23.588], [7.685, 8.979, 14.819], [1.565, 1.225, 22.064], [8.566, 2.594, 23.537], [5.04, 5.864, 16.141], [3.05, 6.79, 17.85], [8.561, 5.034, 23.59], [6.814, 5.361, 21.774], [1.559, 1.393, 19.932], [6.819, 7.889, 21.576], [1.565, 7.843, 23.531], [6.818, 0.113, 21.774], [1.566, 10.284, 23.589], [3.285, 8.014, 19.331], [10.314, 3.889, 23.166], [2.377, 0.792, 11.715], [5.034, 6.713, 19.906], [10.014, 6.102, 18.166], [8.567, 1.226, 22.065], [10.313, 5.361, 21.776], [5.651, 6.526, 12.961], [8.763, 4.982, 16.258], [7.163, 6.241, 18.008], [6.016, 3.454, 11.028], [2.891, 1.862, 17.79], [-0.122, 6.518, 15.106], [8.964, 1.903, 15.581], [5.23, 2.208, 7.901], [6.961, 10.064, 16.432], [1.102, 2.265, 15.079], [1.569, 6.583, 19.904], [1.09, 5.221, 16.006], [10.21, 3.639, 15.632], [7.326, 1.34, 11.288], [4.958, 5.681, 18.059], [3.092, 1.862, 15.735], [5.641, 4.756, 13.801], [3.676, 3.701, 15.35], [6.929, 9.934, 19.213], [0.088, 0.525, 15.207], [6.403, 9.527, 10.351]]}, "run_times": ["melt and quench of 2 cells with the learned potential PET-MAD, 64 runs (165 atoms): 2,189 to 5,012 s each on 4 vCPUs (AMD EPYC, Intel Xeon).", "r²SCAN relaxation, 127 runs (165 atoms): 136 to 1,533 s each on 16 vCPUs (AMD EPYC, Intel Xeon).", "HSE06 single point, 4 runs (165 atoms): 758 to 1,166 s each on 16 vCPUs (Intel Xeon)."]}